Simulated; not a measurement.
{"formula": "Ba2Pd6AuSb", "space_group": "C2/m", "property": "optical response and colour of a metal", "method": {"name": "r²SCAN", "program": "dft", "known_error": "In our tests on 21 metals, its reflectance near 633 nm missed the measured one by 4 percentage points in the median, but by 19 to 28 in copper, TiN and AuAl₂, and in an earlier test by 38 in VN."}, "notes": ["The spectrum is that of independent particles, without local fields or spin–orbit coupling. The free electrons' damping isn't calculated, but taken as 0.1 eV. The transitions between bands are smeared by 0.1 eV, and their lifetimes, which would smooth peaks and dips, are left out.", "A reflectance is a flat surface's at normal incidence, and the colour is that of its mirror reflection in daylight. They and ε are means over polarisations. The film is free-standing and has that mean ε, and the sunlight is AM1.5G. The sphere is far smaller than the wavelength, and a value for a range is a mean over photon energy.", "The lowest plasmon is taken as the first energy at which ε₁ rises through zero with an ε₂ under 2, or under 5 if that zero is sharp."], "structure": {"cell": {"a": 12.654, "b": 5.586, "c": 8.992, "beta": 133.03}, "sites": [["Ba", "4i", 0.2674, 0, 0.8081], ["Pd", "4i", 0.2483, 0, 0.4025], ["Pd", "8j", 0.0153, 0.2412, 0.2771], ["Au", "2a", 0, 0, 0], ["Sb", "2d", 0, 0.5, 0.5]], "relaxed_in": "r²SCAN", "starting_structure": "a calculated one from the Alexandria database"}, "values": {"unscreened_plasma_energy_of_free_electrons_eV": 2.57, "least_unscreened_plasma_energy_over_polarisations_eV": 2.07, "polarisation_of_plasmon_and_onset": "in the direction in which the crystal conducts best", "lowest_plasmon_eV": null, "interband_onset_eV": null, "reflectance_percent": {"450 nm": 51, "550 nm": 54, "633 nm": 52, "650 nm": 52}, "permittivity_at_633_nm": {"ε1": 1.6, "ε2": 19}, "interband_ε2": {"0.5 eV": 39, "0.75 eV": 25, "1 eV": 23, "1.25 eV": 22, "1.5 eV": 22, "2 eV": 19, "3 eV": 10, "5 eV": 4.1}, "colour_CIELAB": {"L*": 78, "a*": -2, "b*": 1, "C*": 2}, "sunlight_absorbed_by_an_opaque_piece_percent": 47, "daylight_through_a_10_nm_film_percent": 25, "width_of_hyperbolic_range_eV": 0.0, "absorption_of_a_small_sphere_in_water_um2_per_um3": {"400 to 700 nm": 18, "700 to 1350 nm": 5.4}, "mean_interband_ε2_from_800_to_2500_nm": 25}, "ground_state": {"method": "r²SCAN", "program": "dft", "energy_above_hull_meV_per_atom": 42, "magnetic_order": "none"}, "notes_on_the_results": {"notes": ["The free electrons' plasma energy is 2.57 eV (2.8 along b, 2.8 at 7° from c and 2.1 nearly perpendicular to the bc plane). The plasmon is given for light polarised in the direction in which the crystal conducts best. That polarisation's ε₁ first rises through zero at 0.91 eV, but with an ε₂ of 17 that is too damped to count as a plasmon. That polarisation has no plasmon up to 24 eV.", "Up to 8 eV, the mean ε₂ of the transitions between bands has a local peak of 29 at 1.1 eV. For light polarised in the direction in which the crystal conducts best, the ε₂ of the transitions between bands is already over 1 at 0.3 eV, the lowest energy that is looked at, so no onset is given.", "At 633 nm, by axis, ε is −0.78 + 22i at 19° from c, 0.05 + 18i at 62° from a and 5.6 + 17i along b. Depending on the polarisation, the reflectance runs from 47 to 56%, a contrast of 9 points.", "The absorption of a small sphere of it in water has no strong, clear peak between 0.5 and 5 eV, but rises to 81 μm² per μm³ by 5 eV. The sphere's plasmon needs ε₁ near −3.5 and a small ε₂.", "From 4.85 eV to 8 eV, the highest that is looked at, ε₁ is negative for one polarisation and positive for another, and that is the widest of several such stretches. But to count as hyperbolic it has to be larger in size than ε₂ in both, and no such range is 0.05 eV wide. Within that stretch it comes nearest at 6.36 eV, where ε is −0.72 + 3.4i at 6° from c and 0.92 + 3.8i along b."]}, "run_times": {"this_property": ["r²SCAN single point with independent-particle optics (10 atoms, 256 k-points, 128-point k-mesh for the optics, 188 bands, k·p interpolation between the k-points): 98 s on 16 vCPUs (AMD EPYC)."]}}